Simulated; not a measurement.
{"formula": "Rb3La3USe8", "space_group": "R-3m", "property": "magnetic ground state among collinear orders", "method": {"name": "r²SCAN+rVV10", "program": "dft", "known_error": "On compounds of Ce, Yb and the actinides in our tests, it told rightly whether a magnet has a net moment or is an antiferromagnet in 29 of 41, and gave moments to 30 of 43 that have no magnetic order. Its competing phases and elements may have used any of our builds. Put on one zero, their energies agreed within 0.13 meV per atom in nine of ten, but about one magnetic run in fifty ended in another state."}, "notes": ["The moments are spins alone, and a site's is that within a sphere whose radius is about 0.4 of its atom's shortest bond.", "The values with spin–orbit coupling rest on a further run, with no atom moved and the spins started along c. All the others leave it out. A small change in an actinide's spin doesn't show that the coupling matters little.", "A partly filled 5f shell has several states in r²SCAN, and a calculation can end in one that is up to 0.1 eV per atom above the lowest, with another gap and another ranking of the magnetic orders.", "The moments on uranium are the spins alone, without the orbital moment, which opposes the spin and is usually as large or larger. The real moments on uranium, and their order, may be quite different, or they may vanish.", "The fillings of the 5f orbitals in these states weren't compared, so some of the difference between them may not be a coupling of the spins.", "r²SCAN puts the filled 5f levels of uranium too high and the empty ones too low, so the real gap may be much wider than r²SCAN's.", "With spin–orbit coupling a gap in r²SCAN+rVV10 is usually too narrow, so it needn't be nearer the real one than the gap without."], "caution": "Some of these results are doubtful; see the notes after them.", "structure": {"cell": {"a": 8.761, "c": 23.877}, "sites": [["Rb", "9d", 0.5, 0, 0.5], ["La", "9e", 0.5, 0, 0], ["U", "3a", 0, 0, 0], ["Se", "6c", 0, 0, 0.2652], ["Se", "18h", 0.1588, 0.8412, 0.0651]], "relaxed_in": "r²SCAN+rVV10", "starting_structure": "a calculated one from the Alexandria database"}, "values": {"magnetic_order": "antiferromagnetic", "kind_of_order_is_decided_in_this_method": false, "net_moment_μB_per_formula_unit": 0.0, "site_moments_μB": {"U": [2.01, -2.01]}, "with_spin_orbit": {"sizes_of_spin_moments_μB": {"U": 1.86}}, "without_it_on_the_same_k_points": {"sizes_of_spin_moments_μB": {"U": 2.01}}, "list_of_orders_from_another_structure_or_filling": [{"order": "the ground state's order (spins opposed in half of the U–U pairs at 8.75 Å and none at 9.43 Å)", "energy_meV_per_magnetic_atom": -23}, {"order": "spins opposed in none of the U–U pairs at 8.75 Å and all at 9.43 Å", "energy_meV_per_magnetic_atom": -1.0}, {"order": "parallel spins", "energy_meV_per_magnetic_atom": 0}, {"order": "spins opposed in all of the U–U pairs at 8.75 Å and all at 9.43 Å", "energy_meV_per_magnetic_atom": 1.0}]}, "ground_state": {"method": "r²SCAN+rVV10", "program": "dft", "energy_above_hull_meV_per_atom": 23}, "notes_on_the_results": {"notes": ["Its opposed spins lie so far apart that its lead over parallel ones probably comes from another filling of the orbitals, and not from their coupling, so the kind of order isn't decided.", "By their coarse meshes of k-points, the list's energies can be several meV off.", "The runs in the list of orders had another structure, spin state or filling of the orbitals than the ground state, so their energies don't measure the coupling of its spins.", "Spins are opposed in 2/3 of the U–U pairs at 8.76 Å and in 1/3 at 9.43 Å. The spins form alternating (101) layers, 7.2 Å apart. With its spins parallel, the net moment is 2.00 μB per formula unit, which counts the spin outside the spheres too.", "This is the lowest state found from 12 collinear starts. The list's distances and energies, per U, are from rougher runs with fewer k-points, on one structure close to the final one. With the two compared states relaxed and with the full k-points, this state lies 27 meV per U below parallel spins. The list leaves out further states, from +16.6 up.", "Parallel spins gain 119 meV per U on leaving the crystal's symmetry, under which the electrons share a degenerate level's orbitals equally. That comes from filling some of those orbitals rather than others, together with the distortion, and mostly from the filling if the atoms hardly move. The comparison of the orders allows for it.", "Spin–orbit coupling, which the search of orders leaves out, splits an f shell's levels by itself, so the real crystal may gain nothing by distorting.", "The ground state's band edges weren't searched for again with spin–orbit coupling, so its gap with that may be too wide."]}}